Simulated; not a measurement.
{"formula": "Au6SnBi", "space_group": "Pmm2", "property": "optical response and colour of a metal", "method": {"name": "r²SCAN", "program": "dft", "known_error": "In our tests on 21 metals, its reflectance near 633 nm missed the measured one by 4 percentage points in the median, but by 19 to 28 in copper, TiN and AuAl₂, and in an earlier test by 38 in VN."}, "notes": ["The spectrum is that of independent particles, without local fields or spin–orbit coupling. The free electrons' damping isn't calculated, but taken as 0.1 eV. The transitions between bands are smeared by 0.1 eV, and their lifetimes, which would smooth peaks and dips, are left out.", "A reflectance is a flat surface's at normal incidence, and the colour is that of its mirror reflection in daylight. They and ε are means over polarisations. The film is free-standing and has that mean ε, and the sunlight is AM1.5G. The sphere is far smaller than the wavelength, and a value for a range is a mean over photon energy.", "r²SCAN puts the filled d bands of Au too high, so any transitions from them begin too low, in a true metal by some tenths of an eV.", "The lowest plasmon is taken as the first energy at which ε₁ rises through zero with an ε₂ under 2, or under 5 if that zero is sharp. The strongest peak of energy loss can lie far higher. Over 8 eV ε₁ often grazes zero, so the plasmon can be many eV wide, and another zero could have counted. Its energy hasn't been tested against measurement."], "structure": {"cell": {"a": 4.429, "b": 6.24, "c": 5.92}, "sites": [["Au", "1a", 0, 0, 0], ["Au", "1d", 0.5, 0.5, 0.4686], ["Au", "2g", 0, 0.247, 0.5913], ["Au", "2h", 0.5, 0.269, 0.9103], ["Sn", "1b", 0, 0.5, 0.1269], ["Bi", "1c", 0.5, 0, 0.3626]], "relaxed_in": "r²SCAN", "starting_structure": "a calculated one from the Alexandria database"}, "values": {"unscreened_plasma_energy_of_free_electrons_eV": 5.25, "least_unscreened_plasma_energy_over_polarisations_eV": 4.72, "polarisation_of_plasmon_and_onset": "along a", "lowest_plasmon_eV": 11.29, "interband_onset_eV": null, "reflectance_percent": {"450 nm": 66, "550 nm": 67, "633 nm": 68, "650 nm": 69}, "permittivity_at_633_nm": {"ε1": -13, "ε2": 23}, "interband_ε2": {"0.5 eV": 113, "0.75 eV": 71, "1 eV": 46, "1.25 eV": 39, "1.5 eV": 33, "2 eV": 22, "3 eV": 11, "5 eV": 5.2}, "plasmonic_quality_−ε1/ε2_at_633_nm": 0.55, "colour_CIELAB": {"L*": 85, "a*": 0, "b*": 1, "C*": 1}, "sunlight_absorbed_by_an_opaque_piece_percent": 30, "daylight_through_a_10_nm_film_percent": 19, "width_of_hyperbolic_range_eV": 0.0, "absorption_of_a_small_sphere_in_water_um2_per_um3": {"400 to 700 nm": 14, "700 to 1350 nm": 3.4}, "mean_interband_ε2_from_800_to_2500_nm": 55}, "ground_state": {"method": "r²SCAN", "program": "dft", "energy_above_hull_meV_per_atom": 61, "magnetic_order": "none"}, "notes_on_the_results": {"notes": ["The free electrons' plasma energy is 5.25 eV (5.9 along a, 5.1 along b and 4.7 along c). The plasmon is given for light polarised along a, where the crystal conducts best. With the transitions between bands, the lowest plasmon lies at 11.29 eV, where that polarisation's ε₁ rises through zero and ε₂, with the free electrons' part, is 1.5.", "For light polarised along a, the ε₂ of the transitions between bands is already over 1 at 0.3 eV, the lowest energy that is looked at, so no onset is given. A clear window, in which it stays under 1 just above the plasmon, is looked for only where the plasmon lies under 5 eV.", "At 633 nm, depending on the polarisation, it reflects 67% along a, 70% along b and 67% along c, a contrast of 3 points.", "The absorption of a small sphere of it in water has no strong, clear peak between 0.5 and 5 eV, but rises to 97 μm² per μm³ by 5 eV. The sphere's plasmon needs ε₁ near −3.5 and a small ε₂."]}, "run_times": {"this_property": ["r²SCAN single point with independent-particle optics (8 atoms, 350 k-points, 175-point k-mesh for the optics, 121 bands, k·p interpolation between the k-points): 3.2 min on 4 vCPUs (Intel Xeon)."]}}